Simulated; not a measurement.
{"formula": "BaIrZn3", "space_group": "P4/nmm", "property": "orbital make-up of the electronic states", "method": {"name": "r²SCAN, with Löwdin's projections of the states", "program": "our DFT code", "known_error": "In our tests on 61 crystals, our DFT code and VASP agreed within 0.05 eV on a centre and 1 point on a share nine times in ten, but another choice of orbitals often changes a share by 10 to 60% of itself, and typically moves a centre by 0.1 eV, or by 0.3 for an early metal's d and 0.7 for a metal's p."}, "notes": ["Our DFT code projects the states on free atoms' orbitals, made orthogonal by Löwdin's method, and our own script averages over energy, so counts and shares are approximate.", "A shell's centre is the mean energy of the middle 80% of its filled states, over all its element's atoms, and its marks are the means around their 10% and 90% points. Its count includes its share of the bonds, so a formally empty shell has one too.", "In our tests against measurement (in arXiv:1505.05245 and arXiv:2007.11150), r²SCAN put the d states of Zn and Cd 1.6 to 3.2 eV too high.", "Energies are from the Fermi level, and states are counted down to −12 eV, or −17 for Ba 5p and Zn 3d. A shell may have gaps between its marks, so its centre is a mean and needn't be a level. Weight in a distant band can pull a mark far out, and the centre too.", "Densities of states are of both spins, and are converged to about 5%, except beside narrow peaks and in dips. Those at the Fermi level are averaged over about 0.1 eV, so beside a steep edge they take in its tail.", "The empty d shell of Ba is projected on for the shares, and not for the counts.", "The d shell of Ba is wide enough to take in part of the neighbours' states, so its weight at the Fermi level can be too high.", "These states are calculated without spin–orbit coupling, which would split Ba 5p and Ir 5d."], "caution": "Some of these results are doubtful; see the notes after them.", "structure": {"origin_choice": 2, "cell": {"a": 6.885, "c": 4.869}, "sites": [["Ba", "2a", 0.75, 0.25, 0], ["Ir", "2c", 0.25, 0.25, 0.4856], ["Zn", "2c", 0.25, 0.25, 0.9858], ["Zn", "4e", 0, 0, 0.5]], "relaxed_in": "r²SCAN", "starting_structure": "a calculated one from the Open Quantum Materials Database"}, "values": {"filled_shells": {"Ba 5p": {"electrons_per_atom": 6.0, "centre_eV": -14.09, "lower_mark_eV": -14.2, "upper_mark_eV": -14.0}, "Ir 5d": {"electrons_per_atom": 8.7, "centre_eV": -2.4, "lower_mark_eV": -4.7, "upper_mark_eV": -1.4}, "Zn 3d": {"electrons_per_atom": 10.0, "centre_eV": -6.92, "lower_mark_eV": -7.2, "upper_mark_eV": -6.7}}, "states_at_the_fermi_level_per_eV_per_atom": 0.49, "mean_states_per_eV_per_atom_in_ranges_from_the_fermi_level": {"−1.5 to 0 eV": 0.36, "−0.3 to 0 eV": 0.44, "0 to 0.3 eV": 0.33, "0 to 1.5 eV": 0.38}, "shares_at_the_fermi_level_percent": {"Ba 5d": 33, "Ir 5d": 11, "Zn 3d": 1, "the rest": 54}, "states_at_the_fermi_level_per_eV_per_atom_of_its_element": {"Ba 5d": 0.82, "Ir 5d": 0.28, "Zn 3d": 0.011}}, "ground_state": {"method": "r²SCAN", "program": "our DFT code", "energy_above_hull_meV_per_atom": 0, "magnetic_order": "none"}, "notes_on_the_results": {"notes": ["Within 1.5 eV of the Fermi level the density of states, per eV and atom and averaged over about 0.1 eV, is highest (0.79) at the lower end of that range. Within 1.5 eV of the Fermi level it is lowest (0.16) at the upper end of that range.", "The rest of the states lies in shells that aren't named, such as most elements' outer s, or in no orbital, as between the atoms. At the Fermi level it is so large that the named shells are a poor description. Most metals' empty p shells aren't projected on, so their neighbours' counts and shares take in part of that weight.", "The remaining notes are on the crystal's structure and ground state.", "The crystal's relaxation moved far from the starting structure."]}, "run_times": {"this_property": ["Our DFT code, r²SCAN single point with density of states, 2 runs (10 atoms, 175 k-points, 1,400-point k-mesh for the density of states): 14 to 18 s each on 16 vCPUs (AMD EPYC).", "Of these, the runs added for the analysis of the shells (methods run: r²SCAN) used 3.7 vCPU-minutes.", "Of these, the runs added for the analysis of the Fermi level (methods run: r²SCAN) used 4.8 vCPU-minutes.", "A calculation may also rest on runs that weren't added for it."]}}